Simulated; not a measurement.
{"formula": "Nb3W5", "space_group": "Im-3m", "property": "relaxed structure and formation energy", "method": {"name": "r²SCAN", "program": "our DFT code", "known_error": "On alloys and other crystals with few anions or none in our tests, it missed measured formation enthalpies by 0.05 eV per atom and volumes by 1.5% on average. Its competing phases and elements may have used one too. Put on one zero, their energies agreed within 0.13 meV per atom in nine of ten, but about one magnetic run in fifty ended in another state."}, "notes": ["A learned potential took the relaxation's first steps, and DFT finished it. No distortion of lower symmetry was looked for, except any that an order of spins or orbitals brings, so the crystal may be unstable against one.", "The values with spin–orbit coupling rest on a further run, with no atom moved. All the others leave it out. In our tests on six compounds, our DFT code and VASP differed by 0.01 eV per atom on average in the coupling's effect on the formation energy.", "The hull is built from a list of measured and predicted phases of these elements, in the same method. Most of those were relaxed by a learned potential and then loosely by DFT, which in a few left the potential's cell as it was.", "In our tests the cohesive energies of 22 transition metals missed by 0.4 eV per atom on average, and a compound carries its elements' errors in proportion.", "The states at the Fermi level are averaged over about 0.1 eV.", "A label such as W1 counts that element's sites, in the structure's order.", "The formation energy is relative to bcc Nb and bcc W.", "Our list of phases has no other structure of this formula, so none was compared."], "structure": {"cell": {"a": 6.419}, "sites": [["Nb", "6b", 0, 0.5, 0.5], ["W", "2a", 0, 0, 0], ["W", "8c", 0.25, 0.25, 0.25]], "relaxed_in": "r²SCAN", "before_relaxation": {"source": "a calculated one from the Alexandria database", "space_group": "Im-3m", "cell": {"a": 6.449}, "sites": [["Nb", "6b", 0, 0.5, 0.5], ["W", "2a", 0, 0, 0], ["W", "8c", 0.25, 0.25, 0.25]]}}, "values": {"formation_energy_eV_per_atom": -0.048, "energy_above_hull_meV_per_atom": 12, "cohesive_energy_eV_per_atom": 7.44, "band_gap_eV": 0.0, "states_at_fermi_level_per_eV_per_atom": 0.44, "unenhanced_sommerfeld_coefficient_mJ_per_K2_per_mol_of_atoms": 1.04, "density_g_per_cm3": 15.04, "volume_Å3_per_atom": 16.53, "magnetic_order": "none", "formation_energy_with_spin_orbit_eV_per_atom": -0.037, "band_gap_with_spin_orbit_eV": 0.0, "states_at_fermi_level_with_spin_orbit_per_eV_per_atom": 0.42, "dimensions_of_bonding": 3, "is_polar": false, "nearest_neighbours_Å": {"Nb–W": 2.78, "W–W": 2.78}, "neighbours": {"Nb": "10 W (8 at 2.78 and 2 at 3.21 Å) and 4 Nb at 3.21 Å", "W1": "8 W at 2.78 Å and 6 Nb at 3.21 Å", "W2": "6 Nb at 2.78 Å and 8 W (2 at 2.78 and 6 at 3.21 Å)"}, "lowest_mixture_of_other_formulas": [{"formula": "NbW3", "space_group": "Fm-3m", "share_of_atoms": 0.5, "formation_energy_eV_per_atom": -0.062, "structure_is_by_analogy": true}, {"formula": "NbW", "space_group": "Fd-3m", "share_of_atoms": 0.5, "formation_energy_eV_per_atom": -0.058, "structure_is_from": "OQMD"}], "energy_above_that_mixture_meV_per_atom": 12}, "notes_on_the_results": {"notes": ["The relaxed crystal is itself among the listed phases, one from Alexandria.", "No lower state came from starting with parallel spins."]}, "run_times": {"relaxation_and_ground_state": ["The learned potential PET-MAD, first guess at the structure, which DFT may not use (8 atoms): 12 s on 4 vCPUs (AMD EPYC).", "Our DFT code, r²SCAN single point, 5 runs (8 atoms): from 5 s (7×7×7 k-mesh, light settings) to 9 s (7×7×7 k-mesh, spin-polarised, light settings) on 4 vCPUs (AMD EPYC), summing to 40 s.", "Our DFT code, r²SCAN relaxation (8 atoms, 7×7×7 k-mesh, 5 steps): 11 s on 4 vCPUs (AMD EPYC).", "Our DFT code, r²SCAN single point with band energies (8 atoms, 7×7×7 k-mesh, bands at 72 k-points): 12 s on 4 vCPUs (AMD EPYC).", "Our DFT code, r²SCAN single point with density of states (8 atoms, 6×6×6 k-mesh, 12×12×12 k-mesh for the density of states): 9 s on 4 vCPUs (AMD EPYC).", "Our DFT code, r²SCAN+SOC single point with density of states (8 atoms, 6×6×6 k-mesh, 12×12×12 k-mesh for the density of states): 7 s on 16 vCPUs (AMD EPYC).", "Together these used 7.5 vCPU-minutes."]}}